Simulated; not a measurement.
{"formula": "TlInSiS4", "space_group": "Pnma", "property": "spin–orbit splittings at the band edges", "method": {"name": "r²SCAN with spin–orbit coupling", "program": "dft", "known_error": "In our tests on 11 semiconductors with no atom heavier than tellurium, r²SCAN's split-off energies were typically 5% under the measured ones (in Carrier and Wei, arXiv:cond-mat/0403409), while its gaps are usually too narrow, and its spin splittings have had only one test against measurement (Sakano et al., arXiv:1205.3005)."}, "notes": ["The bands, and so the gap, were made self-consistent with spin–orbit coupling, with no atom moved.", "The crystal has an inversion, which with time reversal keeps every level twofold, so no band's spins are split.", "Coordinates of k are in the reciprocal axes of the conventional cell.", "The remaining notes are on the crystal's structure and ground state.", "The gap in r²SCAN+rVV10 is typically 20 to 30% too narrow, by our tests.", "With spin–orbit coupling a gap in r²SCAN+rVV10 is usually too narrow, so it needn't be nearer the real one than the gap without."], "caution": "The crystal's structure or ground state is in some doubt; see the notes after the results.", "structure": {"cell": {"a": 16.643, "b": 7.493, "c": 11.863}, "sites": [["Tl", "4c", 0.0629, 0.25, 0.1367], ["Tl", "4c", 0.1688, 0.25, 0.4666], ["In", "8d", 0.1522, 0.4924, 0.7781], ["Si", "4c", 0.3319, 0.25, 0.7088], ["Si", "4c", 0.4834, 0.25, 0.8178], ["S", "4c", 0.1578, 0.25, 0.9124], ["S", "4c", 0.3561, 0.25, 0.3994], ["S", "4c", 0.3633, 0.25, 0.8858], ["S", "4c", 0.452, 0.25, 0.6407], ["S", "8d", 0.0427, 0.0121, 0.635], ["S", "8d", 0.2262, -0.0141, 0.1533]], "relaxed_in": "r²SCAN+rVV10", "starting_structure": "a measured one from the Crystallography Open Database"}, "values": {"r²SCAN_gap_without_the_coupling_eV": 2.96, "r²SCAN_gap_with_the_coupling_eV": 2.74, "valence_top_at": "near k = (0, 0.25, 0)", "conduction_bottom_at": "Γ", "valence_spin_splitting_meV": 0, "valence_spin_splitting_coefficient_α_eV_Å": 0, "conduction_spin_splitting_meV": 0, "conduction_spin_splitting_coefficient_α_eV_Å": 0}, "ground_state": {"method": "r²SCAN+rVV10", "program": "dft", "energy_above_hull_meV_per_atom": 22, "magnetic_order": "none"}, "notes_on_the_results": {"notes": ["Without the coupling, neither edge is a threefold level that lies clear of the other bands, so no split-off energy is given.", "The remaining notes are on the crystal's structure and ground state.", "The ground state's band edges weren't searched for again with spin–orbit coupling, so its gap with that may be too wide."]}, "run_times": {"this_property": ["r²SCAN single point, 2 runs (56 atoms): 11 s (8 k-points) and 20 s (36 k-points) on 16 vCPUs (AMD EPYC).", "r²SCAN single point with band energies, 3 runs (56 atoms, 8 k-points): from 25 s (bands at 6 k-points) to 37 s (bands at 28 k-points) on 16 vCPUs (AMD EPYC), summing to 88 s.", "r²SCAN+SOC single point with band energies (56 atoms, 8 k-points, with a search for the band edges over many further k-points): 76 s on 16 vCPUs (AMD EPYC).", "Together these used 52 vCPU-minutes."]}}